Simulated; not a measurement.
{"formula": "SrCaZnAsP", "space_group": "Cmc2_1", "property": "spontaneous polarisation and its reversal", "method": {"name": "r²SCAN, by the Berry phase along a path from a relaxed non-polar structure, at 0 K", "program": "The DFT code, with our own scripts for that structure, the path, the branch and the barrier", "known_error": "In our tests on 22 ferroelectric phases, the polarisation at 0 K was typically 28% from the one measured at finite temperature and usually too high, by half or more in all five with barriers under 5 meV per atom. At worst it was 6.6 times the measured one in SrBi₂Ta₂O₉ and 3.5 times in Sn₂P₂S₆, or 1.9 and 2.3 times other published values, which we took up only after seeing those misses. No measurement tests the barrier or the field."}, "notes": ["The polarisation is the change from the reference, a non-polar structure halfway to the reversed crystal, on the one branch that the Berry phase follows over 6 points of a path from there to the crystal, which are interpolated and not relaxed. It is the charge that this route carries, and one that moves other atoms, or turns whole molecules, can give another size or the opposite sign.", "The reference was relaxed with its symmetry held, and is given with its own axes, origin and order of sites.", "The shifts of the crystal's sites run from the reference to the crystal, and are measured from the mean of the As atoms.", "The reference is the top of the path. Another route could be easier.", "The ideal field comes from the path's steepest slope of the energy against the polarisation, with the whole crystal turning over at once. Real crystals switch at far lower fields, by moving the walls between domains, if they don't break down first.", "The search went on to far references, which take a large shear, or a shift of over 1.2 Å for some atom or 0.56 Å as a root mean square.", "References were sought only in the crystal's primitive cell. An antipolar order that needs a larger cell wasn't tried, and could lie far lower, even below the crystal.", "The remaining notes are on the crystal's structure and ground state.", "The gap in r²SCAN is typically 20 to 30% too narrow, by our tests."], "values": {"spontaneous_polarisation_μC_per_cm2": 20.5, "switching_barrier_upper_bound_meV_per_atom": 41.4, "polar_well_depth_upper_bound_meV_per_atom": 41.4, "ideal_switching_field_upper_bound_MV_per_cm": 20.6, "its_components_along_the_axes_μC_per_cm2": {"c": 20.5}, "quanta_between_branches_μC_per_cm2": {"c": 45.8}, "shifts_along_the_polarisation_Å": {"Sr": -0.32, "Ca": 0.0, "Zn": 0.67, "As": 0.0, "P": -0.28}, "reference_band_gap_eV": 0.76, "reference_energy_above_the_crystal_meV_per_atom": 41.4, "reference_structure": {"space_group": "Cmcm", "cell": {"a": 4.23, "b": 16.442, "c": 7.095}, "sites": [["Sr", "4c", 0, 0.1952, 0.25], ["Ca", "4a", 0, 0, 0], ["Zn", "4c", 0, 0.4103, 0.25], ["As", "4c", 0, 0.8351, 0.25], ["P", "4c", 0, 0.5564, 0.25]]}}, "structure": {"cell": {"a": 4.223, "b": 16.565, "c": 6.88}, "sites": [["Sr", "4a", 0, 0.1988, 0], ["Ca", "4a", 0, 0.0244, 0.2975], ["Zn", "4a", 0, 0.4095, 0.1443], ["As", "4a", 0, 0.1642, 0.5471], ["P", "4a", 0, 0.443, 0.5058]], "relaxed_in": "r²SCAN", "starting_structure": "a calculated one from the Open Quantum Materials Database"}, "ground_state": {"method": "r²SCAN", "program": "dft", "energy_above_hull_meV_per_atom": 0, "magnetic_order": "none"}, "notes_on_the_results": {"notes": ["The path has a gap at every point that was calculated.", "A far one, in space group C2/c, lies 520 meV per atom above the crystal. It gives no polarisation, since it has no gap, or one under 0.15 eV, in r²SCAN (whose gaps are usually too narrow)."]}, "run_times": {"this_property": ["r²SCAN relaxation, 3 runs (10 atoms): from 14 s (80 k-points, 3 steps) to 40 s (48 k-points, 10 steps) on 4 vCPUs (AMD EPYC), summing to 75 s.", "r²SCAN relaxation (10 atoms, 135 k-points, 3 steps): 10 s on 16 vCPUs (AMD EPYC).", "r²SCAN single point (10 atoms, 162 k-points): 14 s on 4 vCPUs (AMD EPYC).", "r²SCAN single point (10 atoms, 384 k-points): 17 s on 16 vCPUs (AMD EPYC).", "r²SCAN single point with band energies (10 atoms, 120 k-points, bands at 99 k-points): 13 s on 16 vCPUs (AMD EPYC).", "r²SCAN single point with band energies (10 atoms, 120 k-points, bands at 8 k-points): 13 s on 4 vCPUs (AMD EPYC).", "r²SCAN single point with Berry-phase polarisation, 6 runs (10 atoms, 320 k-points): 30 to 35 s each on 4 vCPUs (AMD EPYC), summing to 3.4 min.", "Together these used 31 vCPU-minutes."]}}